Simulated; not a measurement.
{"formula": "BaLaAuTeSe2", "space_group": "Cmcm", "property": "Seebeck coefficient against doping and temperature", "of": {"carriers": "holes"}, "method": {"name": "Boltzmann equation at a constant relaxation time, on r²SCAN's bands with spin–orbit coupling and without rVV10", "program": "The DFT code and BoltzTraP2 26.3.1", "known_error": "In our only tests with gaps over 1 eV in r²SCAN, on three oxides and TiCoSb, whose gaps reach 2.2 eV, it fell short of all 14 measured coefficients, typically by a third. Our checks add no k-points between the lines that a note describes, so a value can occasionally be off by several times what they show, above all where many bands cross near an edge, as in a supercell."}, "notes": ["Each mass is that of one parabolic band with as many holes and the same conductivity or Seebeck coefficient.", "While one sign of carrier conducts, the coefficient depends on how the relaxation time changes with energy, and not on its length. The second set of values has scattering in proportion to the density of states, which in doped crystals missed measurements by more, nearly always falling short, and sometimes had the wrong sign.", "The highest power factor is sought among the dopings of 10¹⁷ to 10²¹ per cm³ that give the coefficient the carriers' own sign, and leave the Fermi level within 0.5 eV of the gap.", "Doping only moves the Fermi level in the static crystal's bands, which is crude at 10²¹ per cm³. Phonon drag and polarons are left out, and whether the crystal can be so doped or so heated isn't calculated.", "The remaining notes are on the crystal's structure and ground state.", "The gap in r²SCAN+rVV10 is typically 20 to 30% too narrow, by our tests."], "caution": "Some of these results are doubtful; see the notes after them.", "structure": {"cell": {"a": 4.371, "b": 14.642, "c": 11.563}, "sites": [["Ba", "4c", 0, 0.2272, 0.25], ["La", "4a", 0, 0, 0], ["Au", "4c", 0, 0.5272, 0.25], ["Te", "4c", 0, 0.9084, 0.25], ["Se", "8f", 0, 0.3656, 0.5664]], "relaxed_in": "r²SCAN+rVV10", "starting_structure": "a calculated one from the Open Quantum Materials Database"}, "values": {"net_doping_per_cm3": [1e+18, 1e+19, 1e+20, 1e+21], "seebeck_coefficient_microvolt_per_K": {"300 K": [489, 295, 126, 32], "600 K": [584, 386, 198, 63], "900 K": [638, 441, 248, 93]}, "seebeck_coefficient_with_scattering_by_density_of_states_microvolt_per_K": {"300 K": [414, 223, 80, -7], "600 K": [521, 324, 144, 7], "900 K": [576, 379, 188, 29]}, "seebeck_coefficient_by_axis_microvolt_per_K": {"a": {"300 K": [488, 295, 126, 29], "600 K": [582, 384, 195, 63], "900 K": [636, 440, 247, 95]}, "b": {"300 K": [425, 229, 56, 84], "600 K": [535, 340, 171, 140], "900 K": [643, 464, 291, 192]}, "c": {"300 K": [496, 302, 131, null], "600 K": [591, 393, 204, null], "900 K": [641, 444, 250, null]}}, "conductivity_over_relaxation_time_1e18_per_ohm_m_s": {"300 K": [0.045, 0.44, 3.8, 22], "600 K": [0.035, 0.35, 3.2, 21], "900 K": [0.029, 0.29, 2.7, 19]}, "conductivity_over_relaxation_time_by_axis_1e18_per_ohm_m_s": {"a": {"300 K": [0.093, 0.91, 7.9, 42], "600 K": [0.072, 0.71, 6.6, 40], "900 K": [0.058, 0.58, 5.5, 38]}, "b": {"300 K": [0.0036, 0.033, 0.17, 1.0], "600 K": [0.0017, 0.016, 0.12, 1.1], "900 K": [0.0013, 0.013, 0.12, 1.2]}, "c": {"300 K": [0.039, 0.38, 3.5, null], "600 K": [0.032, 0.32, 3.0, null], "900 K": [0.027, 0.27, 2.6, null]}}, "undoped_seebeck_coefficient_microvolt_per_K": {"600 K": 94, "900 K": 0}, "undoped_seebeck_coefficient_with_scattering_by_density_of_states_microvolt_per_K": {"600 K": 275, "900 K": 83}, "undoped_seebeck_coefficient_by_axis_microvolt_per_K": {"a": {"600 K": 179, "900 K": 41}, "b": {"600 K": -1110, "900 K": -808}, "c": {"600 K": 323, "900 K": 196}}, "undoped_conductivity_over_relaxation_time_1e18_per_ohm_m_s": {"600 K": 1.1e-05, "900 K": 0.0016}, "undoped_conductivity_over_relaxation_time_by_axis_1e18_per_ohm_m_s": {"a": {"600 K": 2.1e-05, "900 K": 0.003}, "b": {"600 K": 3.1e-06, "900 K": 0.00045}, "c": {"600 K": 8.7e-06, "900 K": 0.0012}}, "undoped_carriers_of_each_sign_per_cm3": {"600 K": 170000000000000.0, "900 K": 2.7e+16}, "fermi_level_below_the_valence_band_top_eV": {"300 K": [-0.08, -0.02, 0.07, 0.28], "600 K": [-0.23, -0.11, 0.03, 0.27], "900 K": [-0.4, -0.22, -0.03, 0.24]}, "conductivity_mass_in_electron_masses": {"300 K": [0.63, 0.64, 0.74, 1.3], "600 K": [0.8, 0.81, 0.87, 1.4], "900 K": [0.97, 0.98, 1.0, 1.5]}, "seebeck_mass_in_electron_masses": {"300 K": [0.96, 0.98, 1.0, 1.1], "600 K": [1.0, 1.0, 1.0, 1.1], "900 K": [1.0, 1.0, 1.0, 1.1]}, "highest_power_factor_over_relaxation_time_1e10_W_per_m_K2_s": {"300 K": 6.2, "600 K": 13, "900 K": 20}, "doping_at_that_power_factor_per_cm3": {"300 K": 7e+19, "600 K": 2e+20, "900 K": 3e+20}, "seebeck_coefficient_at_that_power_factor_microvolt_per_K": {"300 K": 149, "600 K": 163, "900 K": 164}, "gap_of_these_bands_eV": 1.37}, "ground_state": {"method": "r²SCAN+rVV10", "program": "dft", "energy_above_hull_meV_per_atom": 62, "magnetic_order": "none"}, "notes_on_the_results": {"notes": ["The bands have a gap of 1.37 eV, against a gap of 1.45 eV without spin–orbit coupling. r²SCAN puts empty f bands too low and filled ones too high, so these results would be unreliable if the narrow f bands of La lay near a band edge, which this calculation doesn't tell.", "Within 0.3 eV of their top, the valence bands have maxima at Γ (one valley) and at Γ (one valley, 0.23 eV lower).", "The sums count the calculated bands' states within 1.2 eV of the band edges, with BoltzTraP2's limit on the Fermi function's argument (fd._FD_XMAX) set to 60. For the second set, our script finds the mean squared velocity at each energy in bins of 0.005 meV, on up to eight randomly shifted k-meshes.", "BoltzTraP2 interpolated the bands from 214 k-points that symmetry leaves distinct, and misses further points near the edges by about 1 meV. The crystal's lattice planes lie up to 11.6 Å apart, so each k-point near a band edge was put on a line of 12 across the zone, at right angles to those planes. As a check, the sums were repeated with lines of half as many, and with a Fourier series that is smoother from one line to the next, each time with other random shifts. That changes the given tables of Seebeck coefficients and conductivities by 4% or less, with a coefficient's size taken as at least 86 μV/K and at most 500. Any that it changes by over 5%, or doesn't give, is null, as is an axis's coefficient wherever its conductivity is. So is any mass or power factor that rests on one, or itself changes by over 10%, or whose best doping isn't settled.", "The undoped values hang on the gap, and the coefficient above all on the assumption that electrons and holes have the same relaxation time. At 600 and 900 K they hold only for a perfect crystal, since a real one's defects can outnumber so few carriers. At 300 K so few carriers cross the gap that they aren't given.", "The values without an axis are for grains of all orientations side by side. It can conduct under 5% as well along b as it does at best, so the coefficient there is of little use, and a few carriers of the other sign can set it."]}, "run_times": {"this_property": ["r²SCAN single point, 2 runs (12 atoms): 12 s (24 k-points) and 22 s (120 k-points) on 4 vCPUs (AMD EPYC).", "r²SCAN single point with band energies (12 atoms, 24 k-points, bands at 57 k-points): 11 s on 16 vCPUs (AMD EPYC).", "r²SCAN single point with band energies (12 atoms, 24 k-points, bands at 12 k-points): 21 s on 4 vCPUs (AMD EPYC).", "r²SCAN+SOC single point with band energies, 3 runs (12 atoms, 24 k-points): from 21 s (bands at 19 k-points) to 2.3 min (bands at 70 k-points) on 16 vCPUs (Intel Xeon), summing to 3.4 min.", "r²SCAN+SOC single point with band energies (12 atoms, 24 k-points, bands at 131 k-points): 99 s on 16 vCPUs (Intel Xeon).", "BoltzTraP2, band interpolation and Boltzmann transport, 3 runs (12 atoms, 12 bands): from 10 s to 11 s (both of those: 214 irreducible k-points) on 4 vCPUs (AMD EPYC), summing to 31 s.", "BoltzTraP2, band interpolation and search for valleys (12 atoms, 12 bands, 89 irreducible k-points): 3 s on 4 vCPUs (AMD EPYC).", "Together these used 90 vCPU-minutes."]}}